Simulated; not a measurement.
{"formula": "Pb2(SeO4)F2", "space_group": "C2/c", "property": "electronic permittivity and Born charges", "method": {"name": "HSE06 perturbation theory, with the ions held, on the structure from r²SCAN", "program": "dft", "known_error": "In our tests of HSE06 on 19 crystals without moments, the electronic permittivity was typically 2% from the measured one, and at worst 35% too low."}, "notes": ["The indices and the reflectance, at normal incidence, hold well below the gap and above the vibrations, and the polarisability is by Clausius and Mossotti's relation. A single permittivity is a mean over directions, and the single index and the reflectance follow from the mean electronic permittivity. The principal indices are listed lowest first, and the birefringence is their spread.", "Tensors have x along a and y in the plane of a and b, and a Born tensor is that of the atom at its site's listed position, with a row for each direction of the field. An element's sites are numbered in the structure's order.", "The structure's stability wasn't tested in HSE06.", "The values leave out spin–orbit coupling.", "The remaining notes are on the crystal's structure and ground state.", "The gap in r²SCAN is typically 20 to 30% too narrow, by our tests.", "With spin–orbit coupling a gap in r²SCAN is usually too narrow, so it needn't be nearer the real one than the gap without."], "structure": {"cell": {"a": 14.172, "b": 4.613, "c": 8.825, "beta": 108.74}, "sites": [["Pb", "8f", 0.1606, 0.0108, 0.0781], ["Se", "4e", 0, 0.4592, 0.25], ["O", "8f", 0.0072, 0.2448, 0.4043], ["O", "8f", 0.1016, 0.3431, 0.7922], ["F", "8f", 0.2472, 0.4508, 0.6198]], "relaxed_in": "r²SCAN", "starting_structure": "a calculated one from the Open Quantum Materials Database"}, "values": {"electronic_permittivity": 3.58, "refractive_index": 1.89, "principal_refractive_indices": [1.885, 1.885, 1.904], "birefringence": 0.019, "reflectance_below_the_gap": 0.095, "electronic_polarisability_Å3_per_formula_unit": 15.1, "electronic_permittivity_tensor": [[3.6, 0, 0.03], [0, 3.55, 0], [0.03, 0, 3.57]], "born_charges_e": [{"site": "Pb", "mean": 3.42, "tensor": [[3.49, -0.14, 0.04], [-0.07, 3.34, -0.23], [0.07, 0.04, 3.44]]}, {"site": "Se", "mean": 3.74, "tensor": [[3.19, 0, -0.14], [0, 4.11, 0], [-0.28, 0, 3.9]]}, {"site": "O1", "mean": -1.85, "tensor": [[-1.7, -0.17, -0.02], [-0.18, -1.78, 0.83], [0.01, 0.94, -2.07]]}, {"site": "O2", "mean": -1.72, "tensor": [[-1.86, 0.67, -0.11], [0.67, -1.76, 0.26], [-0.08, 0.19, -1.53]]}, {"site": "F", "mean": -1.73, "tensor": [[-1.53, -0.37, 0.16], [-0.27, -1.86, -0.14], [0.14, -0.04, -1.79]]}]}, "ground_state": {"method": "r²SCAN", "program": "dft", "energy_above_hull_meV_per_atom": 0, "magnetic_order": "none"}, "run_times": {"this_property": ["HSE06 single point (18 atoms, 12 k-points): 8 s on 16 vCPUs (AMD EPYC).", "HSE06 DFPT permittivity and Born charges with their ground state (18 atoms, 12 k-points, further k-points of its own for the field's response): 74 s on 16 vCPUs (AMD EPYC).", "Together these used 22 vCPU-minutes."]}}